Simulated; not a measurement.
{"formula": "Sr2LaAg", "space_group": "P4mm", "property": "a calculation that gave no result", "of": {"calculation": "the spins' linear response", "settings": {"transition": "Curie", "functional": "r2SCAN"}}, "method": {"name": "the spins' linear response, for the crystal as relaxed in r²SCAN", "program": "dft"}, "notes": ["The remaining notes are on the crystal's structure and ground state.", "r²SCAN can give a metal moments that are too large, or that the real one lacks, and can choose the wrong order."], "caution": "The crystal's structure or ground state is in some doubt; see the notes after the results.", "structure": {"cell": {"a": 3.942, "c": 10.216}, "sites": [["Sr", "1a", 0, 0, 0], ["Sr", "1b", 0.5, 0.5, 0.3432], ["La", "1a", 0, 0, 0.6372], ["Ag", "1b", 0.5, 0.5, 0.8026]], "relaxed_in": "r²SCAN", "starting_structure": "a calculated one from the Alexandria database"}, "ground_state": {"method": "r²SCAN", "program": "dft", "energy_above_hull_meV_per_atom": 58, "magnetic_order": "ferromagnetic", "kind_of_order_is_decided_in_this_method": false}, "notes_on_the_results": {"notes": ["The calculation in r²SCAN gave no ordering temperature. The order doesn't hold on the finer mesh, since some of its spins turn over, so there are no values.", "The remaining notes are on the crystal's structure and ground state.", "In its magnetic order, a distortion strains the crystal by up to 0.2% and shifts atoms by up to 0.08 Å, which is averaged out in the structure that is given."]}, "run_times": {"this_calculation": ["r²SCAN single point (8 atoms, 60 k-points, spin-polarised, light settings): 2.0 min on 4 vCPUs (Intel Xeon).", "r²SCAN single point with exchange couplings (8 atoms, 416 k-points, spin-polarised): 34 min on 16 vCPUs (Intel Xeon).", "Together these used 9.3 vCPU-hours."]}}